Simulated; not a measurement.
{"formula": "C18H14N4", "space_group": "P-1", "property": "electric field gradients and quadrupole couplings", "method": {"name": "r²SCAN+rVV10", "program": "dft", "known_error": "In our tests on 74 crystals, 83 quadrupole couplings of various elements lay typically 10% from the measured ones, and within 25% four times in five, though small ones can be far off."}, "notes": ["The gradients are for atoms at rest. Vzz is the tensor's principal value of largest size. A coupling is the size of eQVzz/h, for the isotope's tabulated quadrupole moment Q (Stone, IAEA, INDC(NDS)-0833, 2021). A site's number counts its element's sites in the structure's order.", "Our tests had no ²H, and no ¹⁴N in a molecule. Where water or a CH₃, NH₃ or NH₄ group turns, a measured coupling is an average, and can be far smaller.", "The remaining notes are on the crystal's structure and ground state.", "In a crystal of molecules, the gap in r²SCAN+rVV10 was typically 35 to 45% narrower than by G₀W₀ in our tests."], "caution": "Some of these results are doubtful; see the notes after them.", "structure": {"cell": {"a": 5.853, "b": 9.364, "c": 12.672, "alpha": 109.94, "beta": 91.51, "gamma": 96.53}, "sites": [["C", "2i", 0.024, 0.3052, 0.1504], ["C", "2i", 0.0215, 0.8382, 0.1591], ["C", "2i", 0.0282, 0.3059, 0.2723], ["C", "2i", 0.0648, 0.3741, 0.7089], ["C", "2i", 0.0605, 0.5873, 0.1831], ["C", "2i", 0.0808, 0.5898, 0.3778], ["C", "2i", 0.0944, 0.4421, 0.1237], ["C", "2i", 0.111, 0.4446, 0.3661], ["C", "2i", 0.1208, 0.8573, 0.5218], ["C", "2i", 0.1442, 0.7137, 0.1452], ["C", "2i", 0.2007, 0.72, 0.7951], ["C", "2i", 0.2053, 0.718, 0.4707], ["C", "2i", 0.294, 0.9474, 0.0766], ["C", "2i", 0.3078, 0.4552, 0.7304], ["C", "2i", 0.3517, 0.7208, 0.0936], ["C", "2i", 0.3635, 0.6077, 0.7689], ["C", "2i", 0.4266, 0.7111, 0.512], ["C", "2i", 0.45, 0.9535, 0.6346], ["H", "2i", 0.0504, 0.1258, 0.5025], ["H", "2i", 0.0745, 0.2514, 0.6777], ["H", "2i", 0.07, 0.1999, 0.0916], ["H", "2i", 0.0807, 0.2021, 0.2791], ["H", "2i", 0.1411, 0.1554, 0.8013], ["H", "2i", 0.1816, 0.4226, 0.0463], ["H", "2i", 0.2124, 0.426, 0.432], ["H", "2i", 0.2765, 0.8391, 0.8256], ["H", "2i", 0.3526, 0.0415, 0.0479], ["H", "2i", 0.446, 0.3839, 0.7156], ["H", "2i", 0.4618, 0.6312, 0.0822], ["H", "2i", 0.4501, 0.9505, 0.3003], ["H", "2i", 0.4556, 0.3455, 0.2169], ["H", "2i", 0.5091, 0.6091, 0.4742], ["N", "2i", 0.0938, 0.9537, 0.1247], ["N", "2i", 0.2418, 0.9751, 0.6028], ["N", "2i", 0.4278, 0.8364, 0.0597], ["N", "2i", 0.4512, 0.1737, 0.4064]], "relaxed_in": "r²SCAN+rVV10", "starting_structure": "a measured one from the Crystallography Open Database"}, "values": {"sites": {"C1": {"Vzz_1e21_V_per_m2": 2.06, "asymmetry": 0.2}, "C2": {"Vzz_1e21_V_per_m2": 3.54, "asymmetry": 0.44}, "C3": {"Vzz_1e21_V_per_m2": 2.06, "asymmetry": 0.36}, "C4": {"Vzz_1e21_V_per_m2": -1.07, "asymmetry": 0.41}, "C5": {"Vzz_1e21_V_per_m2": 1.77, "asymmetry": 0.96}, "C6": {"Vzz_1e21_V_per_m2": -1.75, "asymmetry": 0.9}, "C7": {"Vzz_1e21_V_per_m2": 2.5, "asymmetry": 0.4}, "C8": {"Vzz_1e21_V_per_m2": 2.65, "asymmetry": 0.37}, "C9": {"Vzz_1e21_V_per_m2": 3.6, "asymmetry": 0.52}, "C10": {"Vzz_1e21_V_per_m2": 2.89, "asymmetry": 0.22}, "C11": {"Vzz_1e21_V_per_m2": 1.93, "asymmetry": 0.21}, "C12": {"Vzz_1e21_V_per_m2": 2.89, "asymmetry": 0.25}, "C13": {"Vzz_1e21_V_per_m2": 3.02, "asymmetry": 0.81}, "C14": {"Vzz_1e21_V_per_m2": 2.18, "asymmetry": 0.76}, "C15": {"Vzz_1e21_V_per_m2": 3.27, "asymmetry": 0.4}, "C16": {"Vzz_1e21_V_per_m2": 2.79, "asymmetry": 0.52}, "C17": {"Vzz_1e21_V_per_m2": 3.47, "asymmetry": 0.4}, "C18": {"Vzz_1e21_V_per_m2": 2.81, "asymmetry": 0.69}, "H1": {"Vzz_1e21_V_per_m2": 2.72, "asymmetry": 0.09, "isotope": "2H", "quadrupole_coupling_size_MHz": 0.188, "highest_NQR_line_MHz": 0.145}, "H2": {"Vzz_1e21_V_per_m2": 2.63, "asymmetry": 0.03, "isotope": "2H", "quadrupole_coupling_size_MHz": 0.182, "highest_NQR_line_MHz": 0.137}, "H3": {"Vzz_1e21_V_per_m2": 2.86, "asymmetry": 0.07, "isotope": "2H", "quadrupole_coupling_size_MHz": 0.198, "highest_NQR_line_MHz": 0.152}, "H4": {"Vzz_1e21_V_per_m2": 2.81, "asymmetry": 0.07, "isotope": "2H", "quadrupole_coupling_size_MHz": 0.194, "highest_NQR_line_MHz": 0.149}, "H5": {"Vzz_1e21_V_per_m2": 2.76, "asymmetry": 0.08, "isotope": "2H", "quadrupole_coupling_size_MHz": 0.191, "highest_NQR_line_MHz": 0.147}, "H6": {"Vzz_1e21_V_per_m2": 2.84, "asymmetry": 0.08, "isotope": "2H", "quadrupole_coupling_size_MHz": 0.197, "highest_NQR_line_MHz": 0.151}, "H7": {"Vzz_1e21_V_per_m2": 2.9, "asymmetry": 0.07, "isotope": "2H", "quadrupole_coupling_size_MHz": 0.2, "highest_NQR_line_MHz": 0.154}, "H8": {"Vzz_1e21_V_per_m2": 2.85, "asymmetry": 0.08, "isotope": "2H", "quadrupole_coupling_size_MHz": 0.197, "highest_NQR_line_MHz": 0.152}, "H9": {"Vzz_1e21_V_per_m2": 2.62, "asymmetry": 0.1, "isotope": "2H", "quadrupole_coupling_size_MHz": 0.181, "highest_NQR_line_MHz": 0.141}, "H10": {"Vzz_1e21_V_per_m2": 2.87, "asymmetry": 0.07, "isotope": "2H", "quadrupole_coupling_size_MHz": 0.198, "highest_NQR_line_MHz": 0.152}, "H11": {"Vzz_1e21_V_per_m2": 2.76, "asymmetry": 0.06, "isotope": "2H", "quadrupole_coupling_size_MHz": 0.191, "highest_NQR_line_MHz": 0.146}, "H12": {"Vzz_1e21_V_per_m2": 2.8, "asymmetry": 0.08, "isotope": "2H", "quadrupole_coupling_size_MHz": 0.193, "highest_NQR_line_MHz": 0.149}, "H13": {"Vzz_1e21_V_per_m2": 2.86, "asymmetry": 0.07, "isotope": "2H", "quadrupole_coupling_size_MHz": 0.197, "highest_NQR_line_MHz": 0.152}, "H14": {"Vzz_1e21_V_per_m2": 2.76, "asymmetry": 0.07, "isotope": "2H", "quadrupole_coupling_size_MHz": 0.191, "highest_NQR_line_MHz": 0.146}, "N1": {"Vzz_1e21_V_per_m2": -9.79, "asymmetry": 0.39, "Vzz_axis": "at 58° to its shortest bond (to C)", "isotope": "14N", "quadrupole_coupling_size_MHz": 4.84, "highest_NQR_line_MHz": 4.1}, "N2": {"Vzz_1e21_V_per_m2": -9.54, "asymmetry": 0.35, "Vzz_axis": "at 58° to its shortest bond (to C)", "isotope": "14N", "quadrupole_coupling_size_MHz": 4.72, "highest_NQR_line_MHz": 3.96}, "N3": {"Vzz_1e21_V_per_m2": -9.64, "asymmetry": 0.37, "Vzz_axis": "at 58° to its shortest bond (to C)", "isotope": "14N", "quadrupole_coupling_size_MHz": 4.76, "highest_NQR_line_MHz": 4.01}, "N4": {"Vzz_1e21_V_per_m2": -9.67, "asymmetry": 0.37, "Vzz_axis": "at 58° to its shortest bond (to C)", "isotope": "14N", "quadrupole_coupling_size_MHz": 4.78, "highest_NQR_line_MHz": 4.03}}}, "ground_state": {"method": "r²SCAN+rVV10", "program": "dft", "energy_above_hull_meV_per_atom": 281, "magnetic_order": "none"}, "notes_on_the_results": {"notes": ["By Löwdin's projections, N1's p orbital along the axis of Vzz holds 1.62 electrons, and the two across it 1.14 each on average; N3's p orbital along the axis of Vzz holds 1.62 electrons, and the two across it 1.14 each on average; N4's p orbital along the axis of Vzz holds 1.62 electrons, and the two across it 1.14 each on average. These counts move charge from anions to cations, so they compare only between sites with like neighbours, and to about 0.03 electron. In our tests such counts followed large changes of a gradient, but not always those of about 10%.", "Where the asymmetry is near 1, Vzz's sign and axis say little."]}, "run_times": {"this_property": ["r²SCAN+rVV10 single point with electric field gradients (72 atoms, 72 k-points): 26 s on 16 vCPUs (Intel Xeon).", "r²SCAN+rVV10 single point (72 atoms, 72 k-points): 73 s on 16 vCPUs (Intel Xeon).", "Together these used 26 vCPU-minutes."]}}